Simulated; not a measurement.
{"formula": "VW2Cr", "space_group": "P4/mmm", "property": "plasma frequency and Fermi velocity", "method": {"name": "r²SCAN", "program": "The DFT code and BoltzTraP2 26.3.1", "known_error": "In our tests on 28 metals, its plasma frequencies missed the measured ones by 13% in the median and were mostly too high, most of all in the magnets Fe and FeSn, at 1.7 and 2.6 times the measured."}, "notes": ["BoltzTraP2 interpolated the bands from 330 irreducible k-points. The sums over the Fermi surface are at 300 K, without spin–orbit coupling. The plasma frequency is Drude's, unscreened. All electrons are taken to have one mean free path λ, which isn't calculated. Correlations that make electrons heavier are left out.", "The remaining notes are on the crystal's structure and ground state.", "r²SCAN puts the magnetic metals Cr, Fe and Co too low in energy beside many of their compounds, so one that has been made can seem unstable, most of all where that element is among its competing phases."], "values": {"plasma_frequency_eV": 6.09, "rms_fermi_velocity_1e5_m_per_s": 7.28, "resistivity_times_mean_free_path_1e-16_ohm_m2": 10.3, "lowest_plasma_frequency_eV": 6.04, "highest_plasma_frequency_eV": 6.21, "resistivity_times_mean_free_path_along_best_axis_1e-16_ohm_m2": 10.2, "resistivity_times_mean_free_path_along_worst_axis_1e-16_ohm_m2": 10.4}, "structure": {"cell": {"a": 4.295, "c": 3.039}, "sites": [["V", "1a", 0, 0, 0], ["W", "2e", 0, 0.5, 0.5], ["Cr", "1c", 0.5, 0.5, 0]], "relaxed_in": "r²SCAN", "starting_structure": "a calculated one from the Alexandria database"}, "ground_state": {"method": "r²SCAN", "program": "dft", "energy_above_hull_meV_per_atom": 86, "magnetic_order": "none"}, "notes_on_the_results": {"notes": ["The plasma frequency is 6.04 eV in the ab plane and 6.21 along c, with a root mean square of 6.09. On their own k-mesh, these sums have 0.38 states per eV and atom at the Fermi level.", "The resistivity times λ is 10.4 × 10⁻¹⁶ Ω m² in the ab plane and 10.2 along c, with a harmonic mean of 10.3."]}, "run_times": {"this_property": ["r²SCAN single point with band energies, 3 runs (4 atoms, 784 k-points): from 8 s (bands at 135 k-points) to 11 s (bands at 330 k-points) on 4 vCPUs (AMD EPYC), summing to 29 s.", "BoltzTraP2, band interpolation and Boltzmann transport, 2 runs (4 atoms, 9 bands): 12 s (135 irreducible k-points) and 16 s (330 irreducible k-points) on 4 vCPUs (Intel Xeon).", "Together these used 3.8 vCPU-minutes."]}}